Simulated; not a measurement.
{"formula": "ZrRh3", "space_group": "Pm-3m", "property": "sound speeds, the Debye temperature, and rough estimates of the thermal conductivity", "method": {"name": "Christoffel's equation for sound, starting from the crystal as relaxed in PBEsol", "program": "dft", "run_in": "PBEsol", "by_quantity": ["Debye temperature, longitudinal speed of sound, transverse speed of sound: PBEsol, from the elastic constants"], "in_general": "The elastic constants, from strained cells in the ground state's own method, give the speeds and the Debye temperature. Cahill's model gives the conductivity of a glass, and Slack's formula a rough one for the crystal, with no scattering calculated and the anharmonicity guessed from Poisson's ratio. In our test on 51 measured crystals, with r²SCAN's elastic constants, Slack's was typically off by a factor of 2.6, either way. The ground state's own program gives the stresses. Our own scripts fit the elastic constants to them, and apply the published formulas."}, "structure": {"cell": {"a": 3.904}, "sites": [["Zr", "1a", 0, 0, 0], ["Rh", "3c", 0, 0.5, 0.5]], "relaxed_in": "PBEsol", "starting_structure": "a measured one from the Crystallography Open Database"}, "values": {"longitudinal_sound_speed_of_a_polycrystal_in_km/s": 6.04, "shear_sound_speed_of_a_polycrystal_in_km/s": 3.36, "Debye_mean_of_the_sound_speeds_in_km/s": 3.71, "highest_sound_speed_in_any_direction_in_km/s": 6.37, "lowest_sound_speed_in_any_direction_in_km/s": 2.8, "acoustic_impedance_of_a_polycrystal_in_MRayl": 67.4, "Debye_temperature_from_the_elastic_constants_in_K": 450, "least_lattice_thermal_conductivity_at_300_K_by_Cahill's_model_in_W/(m_K)": 1.01, "lattice_thermal_conductivity_at_300_K_by_Slack's_formula_in_W/(m_K)": null}, "notes_on_the_results": {"notes": ["Sound, from the elastic constants by the DFT code's PBEsol: in a polycrystal 6.04 km/s lengthwise and 3.36 in shear, from a bulk modulus of 239 GPa, a shear modulus of 126 GPa and a density of 11.16 g/cm³. Its acoustic impedance is 67.4 MRayl.", "The three waves' speeds in km/s are 5.64, 3.79 and 3.79 along a. Over all directions they range from 2.80 to 6.37.", "Debye temperature: 450 K, from a mean speed of 3.71 km/s, which is over the single crystal's directions and weights the slowest waves most.", "Cahill's model gives 1.01 W/(m K) at 300 K for the conductivity that its lattice would have as a glass, which is roughly the least that it could have.", "In PBEsol it is a metal, whose electrons carry and scatter heat, so Slack's estimate is left out."]}, "run_times": {"this_calculation": ["PBEsol relaxation in a fixed cell for the elastic constants, 2 runs (4 atoms, 19×19×19 k-mesh, 1 step): 6 s each on 16 vCPUs (AMD EPYC)."]}}